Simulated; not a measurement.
{"formula": "ScZn2Al", "space_group": "Amm2", "property": "optical response and colour of a metal", "method": {"name": "r²SCAN", "program": "dft", "known_error": "In our tests on 21 metals, its reflectance near 633 nm missed the measured one by 4 percentage points in the median, but by 19 to 28 in copper, TiN and AuAl₂, and in an earlier test by 38 in VN."}, "notes": ["The spectrum is that of independent particles, without local fields or spin–orbit coupling. The free electrons' damping isn't calculated, but taken as 0.1 eV. The transitions between bands are smeared by 0.1 eV, and their lifetimes, which would smooth peaks and dips, are left out.", "A reflectance is a flat surface's at normal incidence, and the colour is that of its mirror reflection in daylight. They and ε are means over polarisations. The film is free-standing and has that mean ε, and the sunlight is AM1.5G. The sphere is far smaller than the wavelength, and a value for a range is a mean over photon energy. The dip is the lowest clear local minimum from 390 to 750 nm, and its place is only rough.", "The lowest plasmon is taken as the first energy at which ε₁ rises through zero with an ε₂ under 2, or under 5 if that zero is sharp. The strongest peak of energy loss can lie far higher. Over 8 eV ε₁ often grazes zero, so the plasmon can be many eV wide, and another zero could have counted. Its energy hasn't been tested against measurement."], "values": {"unscreened_plasma_energy_of_free_electrons_eV": 4.78, "least_unscreened_plasma_energy_over_polarisations_eV": 4.65, "polarisation_of_plasmon_and_onset": "none, as they are those of the mean ε", "lowest_plasmon_eV": 14.22, "interband_onset_eV": null, "reflectance_percent": {"450 nm": 55, "550 nm": 59, "633 nm": 59, "650 nm": 60}, "permittivity_at_633_nm": {"ε1": -5.1, "ε2": 20}, "dip_in_reflectance": {"wavelength_nm": 600, "reflectance_percent": 58}, "interband_ε2": {"0.5 eV": 56, "0.75 eV": 49, "1 eV": 43, "1.25 eV": 31, "1.5 eV": 29, "2 eV": 19, "3 eV": 12, "5 eV": 11}, "plasmonic_quality_−ε1/ε2_at_633_nm": 0.26, "colour_CIELAB": {"L*": 81, "a*": -3, "b*": 3, "C*": 5}, "sunlight_absorbed_by_an_opaque_piece_percent": 37, "daylight_through_a_10_nm_film_percent": 22, "width_of_hyperbolic_range_eV": 0.0, "absorption_of_a_small_sphere_in_water_um2_per_um3": {"400 to 700 nm": 17, "700 to 1350 nm": 4.7}, "mean_interband_ε2_from_800_to_2500_nm": 41}, "structure": {"cell": {"a": 4.425, "b": 5.864, "c": 10.119}, "sites": [["Sc", "2a", 0, 0, 0], ["Sc", "2b", 0.5, 0, 0.3382], ["Zn", "2a", 0, 0, 0.5065], ["Zn", "2b", 0.5, 0, 0.8301], ["Zn", "4d", 0, 0.2424, 0.7487], ["Al", "4e", 0.5, 0.2394, 0.5926]], "relaxed_in": "r²SCAN", "starting_structure": "a calculated one from the Open Quantum Materials Database"}, "ground_state": {"method": "r²SCAN", "program": "dft", "energy_above_hull_meV_per_atom": 48, "magnetic_order": "none"}, "notes_on_the_results": {"notes": ["The free electrons' plasma energy is 4.78 eV (4.8 along a, 4.9 along b and 4.6 along c). With the transitions between bands, the lowest plasmon lies at 14.22 eV, where the mean ε₁ rises through zero and ε₂, with the free electrons' part, is 0.29.", "The mean ε₂ of the transitions between bands is already over 1 at 0.3 eV, the lowest energy that is looked at, so no onset is given. A clear window, in which it stays under 1 just above the plasmon, is looked for only where the plasmon lies under 5 eV.", "At 633 nm, by axis, ε is 4.7 + 17i along a, −11 + 20i along b and −9.4 + 21i along c. Depending on the polarisation, it reflects 48% along a, 66% along b and 64% along c, a contrast of 18 points.", "The absorption of a small sphere of it in water has no strong, clear peak between 0.5 and 5 eV, but rises to 48 μm² per μm³ by 5 eV. The sphere's plasmon needs ε₁ near −3.5 and a small ε₂.", "From 3.34 eV to 4.37 eV, ε₁ is negative for one polarisation and positive for another, and that is the widest of several such stretches. But to count as hyperbolic it has to be larger in size than ε₂ in both, and no such range is 0.05 eV wide. Within that stretch it comes nearest at 3.76 eV, where ε is −3.5 + 13i along a, 1.5 + 10i along b and −0.78 + 10i along c."]}, "run_times": {"this_property": ["r²SCAN single point with independent-particle optics (8 atoms, 420 k-points, 210-point k-mesh for the optics, 90 bands, k·p interpolation between the k-points): 1.8 min on 4 vCPUs (Intel Xeon)."]}}